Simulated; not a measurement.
{"formula": "Ba3Zn3Al", "space_group": "Cmcm", "property": "electric field gradients and quadrupole couplings", "method": {"name": "r²SCAN", "program": "dft", "known_error": "In our tests on 74 crystals, 83 quadrupole couplings of various elements lay typically 10% from the measured ones, and within 25% four times in five, though small ones can be far off."}, "notes": ["The gradients are for atoms at rest. Vzz is the tensor's principal value of largest size. A coupling is the size of eQVzz/h, for the isotope's tabulated quadrupole moment Q (Stone, IAEA, INDC(NDS)-0833, 2021). A site's number counts its element's sites in the structure's order."], "caution": "Some of these results are doubtful; see the notes after them.", "values": {"sites": {"Ba1": {"Vzz_1e21_V_per_m2": -7.27, "asymmetry": 0.52, "isotope": "137Ba", "quadrupole_coupling_size_MHz": 41.5, "highest_NQR_line_MHz": 21.7}, "Ba2": {"Vzz_1e21_V_per_m2": -8.14, "asymmetry": 0.73, "isotope": "137Ba", "quadrupole_coupling_size_MHz": 46.5, "highest_NQR_line_MHz": 25.2}, "Zn1": {"Vzz_1e21_V_per_m2": 2.48, "asymmetry": 0.54, "isotope": "67Zn", "quadrupole_coupling_size_MHz": 7.32, "highest_NQR_line_MHz": 2.09}, "Zn2": {"Vzz_1e21_V_per_m2": 6.01, "asymmetry": 0.35, "isotope": "67Zn", "quadrupole_coupling_size_MHz": 17.7, "highest_NQR_line_MHz": 5.19}, "Al": {"Vzz_1e21_V_per_m2": 1.1, "asymmetry": 0.82, "Vzz_axis": "at 87° to its shortest bond (to Zn)", "isotope": "27Al", "quadrupole_coupling_size_MHz": 3.91, "highest_NQR_line_MHz": 1.07}}}, "structure": {"cell": {"a": 4.558, "b": 12.368, "c": 15.495}, "sites": [["Ba", "4c", 0, 0.0065, 0.25], ["Ba", "8f", 0, 0.2674, 0.6019], ["Zn", "4c", 0, 0.3087, 0.25], ["Zn", "8f", 0, 0.4447, 0.076], ["Al", "4a", 0, 0, 0]], "relaxed_in": "r²SCAN", "starting_structure": "a calculated one from the Alexandria database"}, "ground_state": {"method": "r²SCAN", "program": "dft", "energy_above_hull_meV_per_atom": 23, "magnetic_order": "none"}, "notes_on_the_results": {"notes": ["By Löwdin's projections, Al's p orbital along the axis of Vzz holds 0.97 electrons, and the two across it 1.04 each on average. These counts move charge from anions to cations, so they compare only between sites with like neighbours, and to about 0.03 electron. In our tests an imbalance of under 0.2 electron followed the gradient poorly.", "At Ba1, Ba2, Zn1 and Zn2, a coarser mesh of k-points may change the gradient by up to a quarter, or by 0.04 × 10²¹ V/m² where it is small.", "Where the asymmetry is near 1, Vzz's sign and axis say little."]}, "run_times": {"this_property": ["r²SCAN single point with electric field gradients, 2 runs (14 atoms): 19 s (192 k-points) and 20 s (480 k-points) on 16 vCPUs.", "r²SCAN single point (14 atoms, 192 k-points): 22 s on 16 vCPUs (AMD EPYC).", "Together these used 16 vCPU-minutes."]}}